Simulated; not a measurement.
{"formula": "C6H12N2O5", "space_group": "C2/c", "property": "spin–orbit splittings at the band edges", "method": {"name": "r²SCAN with spin–orbit coupling", "program": "dft", "known_error": "In our tests on 11 semiconductors with no atom heavier than tellurium, r²SCAN's split-off energies were typically 5% under the measured ones (in Carrier and Wei, arXiv:cond-mat/0403409), while its gaps are usually too narrow, and its spin splittings have had only one test against measurement (Sakano et al., arXiv:1205.3005)."}, "notes": ["The bands, and so the gap, were made self-consistent with spin–orbit coupling, with no atom moved.", "The crystal has an inversion, which with time reversal keeps every level twofold, so no band's spins are split.", "Coordinates of k are in the reciprocal axes of the conventional cell.", "The remaining notes are on the crystal's structure and ground state.", "In a crystal of molecules, the gap in r²SCAN+rVV10 was typically 35 to 45% narrower than by G₀W₀ in our tests."], "structure": {"cell": {"a": 13.913, "b": 4.997, "c": 11.844, "beta": 99.96}, "sites": [["C", "8f", 0.0658, 0.0659, 0.1999], ["C", "8f", 0.1438, 0.1086, 0.6666], ["C", "8f", 0.1634, 0.4596, 0.5409], ["H", "8f", 0.0256, 0.1712, 0.1249], ["H", "8f", 0.0494, 0.3863, 0.926], ["H", "8f", 0.1014, 0.2141, 0.2619], ["H", "8f", 0.1626, 0.2294, 0.9329], ["H", "8f", 0.1775, 0.2314, 0.7385], ["H", "8f", 0.2002, -0.013, 0.638], ["O", "4e", 0, 0.9054, 0.25], ["O", "8f", 0.1003, 0.2813, 0.5736], ["O", "8f", 0.2491, 0.4727, 0.5885], ["N", "8f", 0.1222, 0.3866, 0.9535]], "relaxed_in": "r²SCAN+rVV10", "starting_structure": "a measured one from the Crystallography Open Database"}, "values": {"r²SCAN_gap_without_the_coupling_eV": 5.97, "r²SCAN_gap_with_the_coupling_eV": 5.97, "valence_top_at": "near k = (0, 0.28, 0)", "conduction_bottom_at": "zone-boundary point k = (1, 0, 0)", "valence_spin_splitting_meV": 0, "valence_spin_splitting_coefficient_α_eV_Å": 0, "conduction_spin_splitting_meV": 0, "conduction_spin_splitting_coefficient_α_eV_Å": 0}, "ground_state": {"method": "r²SCAN+rVV10", "program": "dft", "energy_above_hull_meV_per_atom": 166, "magnetic_order": "none"}, "notes_on_the_results": {"notes": ["Without the coupling, neither edge is a threefold level that lies clear of the other bands, so no split-off energy is given.", "The remaining notes are on the crystal's structure and ground state.", "Its volume ends 9% smaller than in the measured structure from which it began. The calculation leaves out thermal and zero-point expansion."]}, "run_times": {"this_property": ["r²SCAN single point (50 atoms, 24 k-points): 12 s on 4 vCPUs (AMD EPYC).", "r²SCAN single point (50 atoms, 108 k-points): 13 s on 16 vCPUs (AMD EPYC).", "r²SCAN single point with band energies, 2 runs (50 atoms, 24 k-points): 6 s (bands at 14 k-points) and 12 s (bands at 64 k-points) on 16 vCPUs (AMD EPYC).", "r²SCAN+SOC single point with band energies (50 atoms, 24 k-points, with a search for the band edges over many further k-points): 23 s on 16 vCPUs (AMD EPYC).", "Together these used 15 vCPU-minutes."]}}